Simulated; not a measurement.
{"material": "amorphous Al₀.₉Ta₀.₁O₁.₆ on InAs", "family": "amorphous insulators on silicon, germanium and other cubic channels", "design": {"channel": "InAs", "host": "Al", "guest": "Ta", "share": 0.1, "nitrogen": 0}, "what": "one cell of amorphous Al₀.₉Ta₀.₁O₁.₆", "formula": "Al41Ta5O74", "method": "Quenched from the melt with the learned potential PET-MAD, which also gave the vibrations, and relaxed with its cell in r²SCAN (our DFT code). The gap with vibrations is from one snapshot, so its difference from the gap at rest is noisy. A gap is at Γ. It passes over one filled level for every 20 anions, and up to as many empty ones that are spread over fewer than ten atoms. The number of empty levels that are passed over is 2 in r²SCAN, 2 in HSE06, and in dielectric-dependent PBE0 2 at rest and 1 in the snapshot. So those four gaps may not all end on the same level. With 1 empty level passed over in each, and the same filled ones, the gaps would be 4.28, 5.45, 7.16 and 7.06 eV. Our DFT code is version 0.2.0, and VASP is version 6.6.1, in our patched build r10. PET-MAD gives forces in two ways, as the gradient of its energy and by a quicker direct prediction, which needn't agree with it. This cell was quenched with the gradient, and the glasses in the method's own check against measurements with the direct forces. The optical permittivity is from r²SCAN in VASP.", "check_against_measurements": {"summary": "This method failed its check, against internal photoemission from one group on 12 channels and photoemission from seven groups on silicon. Between channels, a change in the insulator's conduction edge over the channel's valence edge was 0.68 eV off (root mean square), where 0.5 was allowed and predicting no change gives 0.70. A change of insulator was 0.69 eV off for electrons, against 0.64, and 0.87 for holes, against 0.92. Without silica, both were about twice as far off as predicting no change. Against internal photoemission, the conduction edges of insulators other than silica lay 0.5 eV too low on silicon, on average, and 0.5 eV too high on germanium. Barriers for holes were 0.7 eV too high on average, and Al₂O₃'s and HfO₂'s on silicon 0.9 to 2.3 eV too high. Nine of the alloy channels weren't compared, SiGe among them. The channel's gap, which the barrier for electrons subtracts, is unchecked, as are the density, the permittivity and the bonds.", "properties": {}}, "caveats": ["By our own rule, a cell is partly crystallised if its cations' strongest Bragg peak is over half a perfect crystal's. Glassy ones have 0.15 to 0.4 of it, and some lie between.", "The hybrid's gaps of these glasses can miss those of real films by about 2 eV either way. Silica's is 9.9 eV against a measured 8.9 (Afanas'ev and Stesmans, 2000)."], "quench_ps": 14.1, "partly_crystallised": false, "density_g_cm3": 3.716, "optical_permittivity_zz": 2.9, "gap_ev": {"r2scan": 4.452, "hse06": 5.569, "dielectric_dependent_pbe0": 7.263, "dielectric_dependent_pbe0_with_vibrations": 7.06}, "cations": {"Al": {"anions_around": 4.512, "median_bond_angstrom": 1.804}, "Ta": {"anions_around": 6.2, "median_bond_angstrom": 2.052}}, "largest_force_left_ev_angstrom": 0.044, "structure_from_learned_potential": {"lattice_angstrom": [[11.283, 0.0, 0.0], [0.0, 11.283, 0.0], [0.0, 0.0, 11.283]], "sites_fractional": [["Al", 0.597, 0.153, 0.4521], ["O", 0.3018, 0.791, 0.1653], ["Al", 0.9573, 0.4671, 0.4078], ["O", 0.9319, 0.6373, 0.9416], ["O", 0.6512, 0.2536, 0.5754], ["O", 0.4099, 0.1474, 0.9019], ["O", 0.1929, 0.5251, 0.8933], ["Al", 0.2528, 0.8698, 0.3027], ["O", 0.2777, 0.1191, 0.5339], ["Al", 0.7114, 0.085, 0.0543], ["O", 0.0896, 0.8456, 0.6835], ["Ta", 0.9895, 0.165, 0.7547], ["O", 0.452, 0.222, 0.4532], ["O", 0.1385, 0.0858, 0.7915], ["Al", 0.1632, 0.8118, 0.5529], ["O", 0.2716, 0.9195, 0.8408], ["O", 0.0963, 0.6222, 0.1093], ["O", 0.1358, 0.1553, 0.3515], ["O", 0.5094, 0.0134, 0.4953], ["O", 0.5094, 0.8685, 0.1908], ["O", 0.7764, 0.0086, 0.1754], ["O", 0.0004, 0.3701, 0.296], ["O", 0.7286, 0.0521, 0.4534], ["O", 0.8972, 0.8372, 0.3577], ["O", 0.4134, 0.6813, 0.8595], ["Al", 0.254, 0.1215, 0.9009], ["Al", 0.0587, 0.4896, 0.2014], ["O", 0.5676, 0.6894, 0.0443], ["Al", 0.6708, 0.6387, 0.1506], ["Al", 0.6643, 0.1908, 0.7197], ["Al", 0.917, 0.7786, 0.0151], ["O", 0.9607, 0.871, 0.1341], ["Al", 0.0989, 0.935, 0.0831], ["O", 0.0339, 0.3152, 0.6989], ["O", 0.6837, 0.6438, 0.8333], ["O", 0.2851, 0.2558, 0.2016], ["Al", 0.871, 0.0801, 0.5198], ["Al", 0.966, 0.4363, 0.6352], ["O", 0.5251, 0.3133, 0.0631], ["O", 0.8633, 0.4013, 0.5141], ["O", 0.796, 0.8524, 0.9396], ["Al", 0.5394, 0.9484, 0.633], ["Al", 0.4927, 0.0221, 0.1917], ["O", 0.053, 0.1871, 0.1416], ["Al", 0.3143, 0.3742, 0.2898], ["O", 0.0416, 0.7251, 0.5091], ["O", 0.9111, 0.5329, 0.7319], ["O", 0.2137, 0.5, 0.2642], ["Al", 0.0613, 0.2721, 0.0108], ["O", 0.7112, 0.0554, 0.8962], ["Al", 0.9471, 0.7861, 0.6171], ["O", 0.1871, 0.9271, 0.4545], ["O", 0.7325, 0.2192, 0.1415], ["O", 0.4717, 0.4144, 0.2829], ["Al", 0.1144, 0.9221, 0.8171], ["Al", 0.834, 0.6342, 0.8131], ["Al", 0.7103, 0.3685, 0.4852], ["Al", 0.2278, 0.6503, 0.1881], ["Al", 0.5212, 0.5369, 0.3732], ["Al", 0.4185, 0.742, 0.5231], ["O", 0.2866, 0.3788, 0.4574], ["O", 0.2017, 0.0564, 0.0354], ["Al", 0.2075, 0.1187, 0.1996], ["Al", 0.8235, 0.8627, 0.2205], ["Al", 0.5713, 0.7213, 0.8939], ["O", 0.6129, 0.2764, 0.8334], ["O", 0.0687, 0.4898, 0.5191], ["O", 0.7964, 0.7261, 0.1386], ["O", 0.0179, 0.1112, 0.5712], ["O", 0.5765, 0.7711, 0.4888], ["O", 0.3927, 0.4217, 0.8891], ["O", 0.6865, 0.4831, 0.1661], ["O", 0.5222, 0.8783, 0.8718], ["O", 0.3867, 0.82, 0.3879], ["O", 0.2679, 0.702, 0.57], ["O", 0.0662, 0.8521, 0.951], ["O", 0.2487, 0.4878, 0.6764], ["O", 0.6445, 0.4978, 0.4479], ["O", 0.9556, 0.2162, 0.9071], ["Al", 0.4438, 0.7306, 0.1342], ["O", 0.1519, 0.9648, 0.225], ["Ta", 0.6146, 0.3395, 0.1933], ["Al", 0.3843, 0.8277, 0.8048], ["Al", 0.3425, 0.5614, 0.9388], ["O", 0.1921, 0.2743, 0.917], ["O", 0.0315, 0.4201, 0.056], ["Ta", 0.7468, 0.8389, 0.4861], ["Ta", 0.2396, 0.5313, 0.5276], ["O", 0.1605, 0.7329, 0.3142], ["O", 0.8821, 0.926, 0.5686], ["O", 0.9677, 0.5843, 0.3079], ["O", 0.6892, 0.2769, 0.3554], ["O", 0.6843, 0.8923, 0.6569], ["O", 0.5818, 0.1075, 0.2873], ["O", 0.8728, 0.7752, 0.752], ["O", 0.3226, 0.2832, 0.7077], ["O", 0.8185, 0.7066, 0.5383], ["Al", 0.3854, 0.0785, 0.4266], ["Al", 0.5367, 0.0419, 0.8907], ["O", 0.5438, 0.6575, 0.2645], ["O", 0.4278, 0.8388, 0.6539], ["Al", 0.4829, 0.2941, 0.9106], ["O", 0.5555, 0.056, 0.0521], ["Al", 0.5396, 0.809, 0.3348], ["O", 0.5563, 0.0702, 0.7292], ["Al", 0.0096, 0.7297, 0.3558], ["Al", 0.34, 0.2619, 0.5598], ["Al", 0.0096, 0.2156, 0.2875], ["Al", 0.2562, 0.3816, 0.8095], ["O", 0.4071, 0.5846, 0.469], ["O", 0.8932, 0.1468, 0.3613], ["O", 0.6917, 0.8451, 0.3214], ["O", 0.9502, 0.9897, 0.803], ["O", 0.3524, 0.5999, 0.0892], ["Al", 0.0614, 0.5535, 0.9728], ["Ta", 0.7981, 0.9298, 0.795], ["O", 0.3546, 0.0356, 0.2773], ["Al", 0.75, 0.124, 0.2881], ["Al", 0.1393, 0.0752, 0.4824], ["O", 0.8199, 0.1369, 0.6855]]}, "structure_after_r2scan": {"lattice_angstrom": [[11.355, -0.017, 0.051], [-0.017, 11.201, 0.045], [0.051, 0.045, 11.224]], "sites_fractional": [["Al", 0.5972, 0.1543, 0.4532], ["O", 0.3047, 0.7919, 0.1656], ["Al", 0.9567, 0.4673, 0.406], ["O", 0.9313, 0.6365, 0.9426], ["O", 0.6507, 0.2544, 0.5765], ["O", 0.4102, 0.1468, 0.9019], ["O", 0.1942, 0.5264, 0.8924], ["Al", 0.2557, 0.8712, 0.3026], ["O", 0.2769, 0.1195, 0.5328], ["Al", 0.7125, 0.0865, 0.0537], ["O", 0.0879, 0.8445, 0.684], ["Ta", 0.989, 0.1651, 0.7536], ["O", 0.4528, 0.2226, 0.4538], ["O", 0.1373, 0.0863, 0.7888], ["Al", 0.1622, 0.8109, 0.5534], ["O", 0.2705, 0.923, 0.84], ["O", 0.0987, 0.6238, 0.1072], ["O", 0.1357, 0.156, 0.3497], ["O", 0.5102, 0.0137, 0.4973], ["O", 0.5112, 0.869, 0.1913], ["O", 0.7758, 0.0089, 0.1755], ["O", 0.0005, 0.3698, 0.2948], ["O", 0.7281, 0.0523, 0.4541], ["O", 0.8972, 0.8379, 0.3594], ["O", 0.4132, 0.6818, 0.8603], ["Al", 0.255, 0.1192, 0.8967], ["Al", 0.0597, 0.4899, 0.1997], ["O", 0.5688, 0.6903, 0.0443], ["Al", 0.6706, 0.64, 0.1512], ["Al", 0.6656, 0.1918, 0.7212], ["Al", 0.9183, 0.7778, 0.0174], ["O", 0.9617, 0.871, 0.1364], ["Al", 0.0994, 0.9347, 0.0832], ["O", 0.0347, 0.3158, 0.696], ["O", 0.6823, 0.6443, 0.8321], ["O", 0.2866, 0.2558, 0.1989], ["Al", 0.8706, 0.0801, 0.5191], ["Al", 0.964, 0.4366, 0.6342], ["O", 0.5236, 0.3144, 0.0636], ["O", 0.8619, 0.4023, 0.5136], ["O", 0.7984, 0.8519, 0.9421], ["Al", 0.5402, 0.9482, 0.6353], ["Al", 0.4939, 0.0233, 0.1924], ["O", 0.0536, 0.1859, 0.1402], ["Al", 0.3137, 0.3744, 0.2879], ["O", 0.0409, 0.7251, 0.5089], ["O", 0.9071, 0.5293, 0.7337], ["O", 0.2128, 0.4996, 0.2635], ["Al", 0.0621, 0.2715, 0.0083], ["O", 0.7125, 0.0548, 0.8954], ["Al", 0.9461, 0.7853, 0.6173], ["O", 0.1872, 0.9269, 0.4541], ["O", 0.7328, 0.2212, 0.1403], ["O", 0.4706, 0.4141, 0.2837], ["Al", 0.1131, 0.9228, 0.8167], ["Al", 0.832, 0.6317, 0.8155], ["Al", 0.7101, 0.3701, 0.4854], ["Al", 0.2288, 0.6512, 0.1874], ["Al", 0.5197, 0.5358, 0.3743], ["Al", 0.4174, 0.7413, 0.5256], ["O", 0.2854, 0.3784, 0.4562], ["O", 0.2012, 0.0562, 0.0332], ["Al", 0.207, 0.1192, 0.1972], ["Al", 0.8237, 0.8629, 0.2218], ["Al", 0.5699, 0.7214, 0.893], ["O", 0.6142, 0.2764, 0.8365], ["O", 0.0668, 0.4896, 0.5171], ["O", 0.7971, 0.7256, 0.1403], ["O", 0.0172, 0.1099, 0.5694], ["O", 0.5755, 0.7688, 0.4907], ["O", 0.3927, 0.422, 0.8881], ["O", 0.6859, 0.4837, 0.1654], ["O", 0.5207, 0.8793, 0.8727], ["O", 0.3876, 0.8206, 0.3896], ["O", 0.2668, 0.7018, 0.5717], ["O", 0.0666, 0.8509, 0.9514], ["O", 0.2452, 0.4857, 0.6745], ["O", 0.6433, 0.4989, 0.4475], ["O", 0.9555, 0.2165, 0.9068], ["Al", 0.4451, 0.7307, 0.1345], ["O", 0.1539, 0.9642, 0.2243], ["Ta", 0.6132, 0.3392, 0.1929], ["Al", 0.3828, 0.8296, 0.8073], ["Al", 0.3418, 0.5609, 0.9398], ["O", 0.1922, 0.2737, 0.9144], ["O", 0.033, 0.4201, 0.0546], ["Ta", 0.7458, 0.8365, 0.4877], ["Ta", 0.2365, 0.5316, 0.5252], ["O", 0.162, 0.7325, 0.3147], ["O", 0.8796, 0.9253, 0.5712], ["O", 0.9686, 0.5859, 0.306], ["O", 0.69, 0.2774, 0.3563], ["O", 0.6828, 0.8898, 0.6585], ["O", 0.5821, 0.1091, 0.2876], ["O", 0.8721, 0.7731, 0.753], ["O", 0.3258, 0.2821, 0.7077], ["O", 0.8179, 0.7041, 0.5404], ["Al", 0.3869, 0.0773, 0.4278], ["Al", 0.5374, 0.0432, 0.8915], ["O", 0.5431, 0.657, 0.265], ["O", 0.4275, 0.8393, 0.6558], ["Al", 0.4826, 0.2944, 0.911], ["O", 0.5572, 0.0587, 0.0522], ["Al", 0.5399, 0.8086, 0.3359], ["O", 0.5582, 0.0711, 0.7299], ["Al", 0.0109, 0.7315, 0.3543], ["Al", 0.3402, 0.2623, 0.5589], ["Al", 0.0098, 0.2145, 0.2861], ["Al", 0.258, 0.3814, 0.8084], ["O", 0.4055, 0.5835, 0.4698], ["O", 0.893, 0.1456, 0.36], ["O", 0.6918, 0.8433, 0.3228], ["O", 0.9497, 0.9892, 0.8035], ["O", 0.3535, 0.5991, 0.0902], ["Al", 0.0623, 0.555, 0.971], ["Ta", 0.7989, 0.9282, 0.7958], ["O", 0.3559, 0.0346, 0.2787], ["Al", 0.75, 0.1249, 0.2886], ["Al", 0.1397, 0.0756, 0.4815], ["O", 0.8202, 0.1385, 0.685]]}, "run_times": ["r²SCAN and HSE06 on the channel's crystal in our DFT code (8 atoms): 52 s on 16 vCPUs (AMD EPYC).", "melt and quench of the insulator on the channel with PET-MAD, 10 runs (282 atoms): 761 to 1,756 s each on 16 vCPUs (AMD EPYC, Intel Xeon).", "r²SCAN relaxation of the stack in our DFT code, 10 runs (282 atoms): 248 to 1,060 s each on 16 vCPUs (AMD EPYC, Intel Xeon).", "melt, quench and vibrations of the glass with PET-MAD, on its energy's gradient, 6 runs (120 atoms): 2,343 to 4,882 s each on 4 vCPUs (AMD EPYC, Intel Xeon).", "r²SCAN relaxation of the glass in our DFT code, 6 runs (120 atoms): 90 to 386 s each on 16 vCPUs (AMD EPYC, Intel Xeon).", "levels of the glass in our DFT code, once with HSE06 and twice with dielectric-dependent PBE0, 6 runs (120 atoms): 142 to 368 s each on 16 vCPUs (AMD EPYC)."]}